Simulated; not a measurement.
{"formula": "CoSb3", "space_group": "Im-3", "property": "relaxed structure and ground state", "method": {"name": "AM05", "program": "VASP 6.6.1", "in_general": "The crystal is relaxed with density functional theory in VASP, a plane-wave PAW code, using AM05, a GGA functional, with spin. DFT starts from a learned potential's guess (PET-MAD or PET-OMat) where that lies near the starting structure, and from the starting structure too where the guess goes far. A few collinear magnetic orders are tried wherever a moment survives, and the relaxation keeps the starting symmetry unless such an order lowers it. All this is at 0 K, for perfectly ordered crystals, without zero-point energy, spin–orbit coupling, a Hubbard U or long-range dispersion forces. VASP gives the energies, forces and stresses, and our own optimiser moves the atoms and the cell, with the stress corrected for the finite cutoff."}, "values": {"volume_Å3_per_atom": 22.59, "density_g_per_cm3": 7.8, "formation_energy_eV_per_atom": -0.223, "band_gap_eV": 0.27, "least_direct_gap_eV": 0.27, "magnetic_order": "none"}, "structure": {"cell": {"a": 8.975}, "sites": [["Co", "8c", 0.25, 0.25, 0.25], ["Sb", "24g", 0, 0.1599, 0.3333]], "relaxed_in": "AM05", "starting_structure": "a measured one from the Crystallography Open Database", "before_relaxation": {"space_group": "Im-3", "cell": {"a": 9.035}, "sites": [["Co", "8c", 0.25, 0.25, 0.25], ["Sb", "24g", 0, 0.1602, 0.3351]]}}, "measured": ["Measured at an unlisted temperature: a = 9.035 Å (Acta Chemica Scandinavica A 28, 99, 1974; COD 9015513). The relaxed volume is 2.0% smaller. In the measured cell, the relaxed fractional coordinates put every atom within 0.02 Å of its measured place."], "notes_on_the_results": {"notes": ["Relaxed CoSb₃: space group Im-3, 16 atoms in the primitive cell, 22.59 Å³ per atom, 7.80 g/cm³", "Neighbours: Co has 6 Sb at 2.50 Å [octahedron, angles 86 to 94°]. Sb has 2 Co at 2.50 Å (128° apart) and 2 Sb at 2.87 and 2.99 Å.", "Formation energy: −0.223 eV per atom, from ferromagnetic hcp Co (space group P6_3/mmc) and rhombohedral Sb (space group R-3m).", "Magnetism: no moments survive from a start with parallel spins.", "Band gap (AM05): 0.27 eV, direct, at Γ."]}, "run_times": {"this_calculation": ["VASP, AM05 single point, 2 runs (16 atoms): 94 s (3×3×3 k-mesh, spin-polarised, light settings) and 96 s (4×4×4 k-mesh) on 32 vCPUs (AMD EPYC).", "The learned potential PET-OMat, finite-difference Hessian to precondition DFT's relaxation (16 atoms): 12 s on 4 vCPUs (AMD EPYC).", "VASP, AM05 relaxation (16 atoms, 3×3×3 k-mesh, 3 steps): 20 min on 32 vCPUs (AMD EPYC).", "VASP, AM05 single point with band energies (16 atoms, 4×4×4 k-mesh, bands at 42 k-points): 5.2 min on 32 vCPUs (AMD EPYC).", "Together these used 15 vCPU-hours."]}}